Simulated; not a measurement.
{"formula": "RbLiB2Cl8", "space_group": "R-3", "property": "effective masses", "method": {"name": "r²SCAN without spin–orbit coupling or phonons, as the bare bands' conductivity masses, averaged over each edge's carriers at 300 K", "program": "The DFT code and BoltzTraP2 26.3.1", "known_error": "We have no test on bands as narrow as its holes', whose masses depend strongly on the functional, and whose real carriers often hop as small polarons, while in our tests the electrons' masses of 12 semiconductors were 8% off HSE06's."}, "notes": ["A carrier's mass is the harmonic mean over directions.", "The distance to the next band is the least at one k-point, among the states within 0.1 eV of the edge.", "Coordinates of k are in the reciprocal axes of the conventional cell.", "The remaining notes are on the crystal's structure and ground state.", "The gap of a halide in r²SCAN is typically 25 to 35% too narrow, by our tests."], "caution": "Some of these results are doubtful; see the notes after them.", "structure": {"cell": {"a": 6.008, "c": 26.659}, "sites": [["Rb", "3a", 0, 0, 0], ["Li", "3b", 0, 0, 0.5], ["B", "6c", 0, 0, 0.2478], ["Cl", "6c", 0, 0, 0.3174], ["Cl", "18f", 0.0004, 0.2944, 0.2255]], "relaxed_in": "r²SCAN", "starting_structure": "a calculated one from the Alexandria database"}, "values": {"electron_mass_mₑ": 1.8, "electron_masses_by_direction_mₑ": {"in the ab plane": 1.3, "along c": 9.1}, "electron_density_of_states_mass_mₑ": 7.0, "effective_density_of_conduction_states_at_300_K_per_cm3": 4.7e+20, "conduction_bottom_at": "near k = (0.35, 0.26, 0.8)", "distance_to_the_next_conduction_band_eV": 0.0, "hole_mass_mₑ": 6.9, "hole_masses_by_direction_mₑ": {"in the ab plane": 7.5, "along c": 6.1}, "hole_density_of_states_mass_mₑ": 17, "effective_density_of_valence_states_at_300_K_per_cm3": 1.8e+21, "valence_top_at": "near k = (0.67, −0.38, 0.58)", "distance_to_the_next_valence_band_eV": 0.0}, "ground_state": {"method": "r²SCAN", "program": "dft", "energy_above_hull_meV_per_atom": 22, "magnetic_order": "none"}, "notes_on_the_results": {"notes": ["The conduction band comes within 0.02 eV of its bottom at a point near k = (0.67, −0.38, 0.58) too.", "HSE06 puts the conduction bottom at Γ, so the electrons' masses may differ from these.", "HSE06 puts the valence top near k = (0.6, −0.38, 0.72), so the holes' masses may differ from these."]}, "run_times": {"this_property": ["r²SCAN single point with band energies, 2 runs (12 atoms, 32 k-points): 3 s (bands at 2 k-points) and 22 s (bands at 35 k-points) on 4 vCPUs (Intel Xeon).", "r²SCAN single point with band energies, 5 runs (12 atoms, 32 k-points): from 5 s (bands at 272 k-points) to 30 s (bands at 259 k-points) on 16 vCPUs, summing to 81 s.", "BoltzTraP2, band interpolation and Boltzmann transport (12 atoms, 10 bands, 803 irreducible k-points): 27 s on 4 vCPUs (AMD EPYC).", "Together these used 25 vCPU-minutes."]}}